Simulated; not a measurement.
{"formula": "CuGaO2", "space_group": "R-3m", "property": "point defect", "of": {"defect": "Ga on Cu's site"}, "method": {"name": "HSE06 supercell at one k-point, with the atoms held where r²SCAN left them after a search in PBEsol, and corrected for its size", "program": "VASP 6.6.1, with our DFT code for the band gap and the permittivities, and pydefect 0.10.1 for the correction", "known_error": "This sort of defect wasn't checked systematically, but donors' levels deeper than 0.1 eV were 0.3 eV from measured ones on average, and anion vacancies' 0.5 eV."}, "notes": ["Charges from +2 to 0 were calculated, in a supercell of 80 atoms whose images lie 10.3 Å apart. There, at one mean-value k-point, away from Γ, VASP relaxed seven defect structures with PBEsol, and then, with r²SCAN, the best at each charge that the defect held. A relaxation stops, often at its first step in the second functional, once it is predicted to gain under 4 meV more in the first or 8 meV in the second, and that gain is counted. One that runs out of steps may have up to 50 meV left. The size correction (after Kumagai and Oba) uses a static permittivity of 6.9 to 11.3 by axis.", "Only the nearest neighbours are listed, so longer bonds may be left out.", "The remaining notes are on the crystal's structure and ground state.", "r²SCAN puts Cu's and Ag's filled d levels too high, so such a compound's gap is typically 0.8 to 1.5 eV too narrow, and can close."], "caution": "Some of these results are doubtful; see the notes after them.", "values": {"host_band_gap_eV": 2.45, "stable_charges": [2, 1, 0], "further_charges_may_be_stable": true, "transition_levels": [{"charges": "+2/+1", "above_valence_band_eV": 0.34, "below_conduction_band_eV": 2.11}, {"charges": "+1/0", "above_valence_band_eV": 1.16, "below_conduction_band_eV": 1.29}]}, "structure": {"cell": {"a": 2.966, "c": 17.149}, "sites": [["Cu", "3a", 0, 0, 0], ["Ga", "3b", 0, 0, 0.5], ["O", "6c", 0, 0, 0.1079]], "relaxed_in": "r²SCAN", "starting_structure": "a calculated one from the Materials Project"}, "ground_state": {"method": "r²SCAN", "program": "our DFT code", "energy_above_hull_meV_per_atom": 0, "magnetic_order": "none"}, "notes_on_the_results": {"notes": ["VASP then ran HSE06 on three of the defect's structures and on the perfect cell, with the atoms held. Those are the states that were stable in r²SCAN or might become so, and the hybrid hasn't tested any other charge. The valence-band top is the perfect cell's highest level, moved by r²SCAN's step from its k-point to the true top, and the gap of 2.5 eV is HSE06's by our DFT code.", "As the Fermi level rises through the gap, the defect's charge goes from +2 to +1, then 0. (+2/+1) lies 0.34 eV above the valence-band top and 2.11 eV below the conduction-band bottom. (+1/0) lies 1.16 eV above the valence-band top and 1.29 eV below the conduction-band bottom. No negative state was found to be stable in the gap.", "Counting from the valence-band top, the study from r²SCAN's energies, in the same gap, has (+2/+1) at 0.61 eV; (+1/0) at 1.31 eV.", "At a charge of +2, it has 2 O at 1.86 Å, where Cu had 2 O at 1.85 Å, and lies 0.6 Å off the site. At a charge of +1, with one unpaired electron and 59% of the atoms' spin on two Cu and one Ga, it has 2 O at 1.93 Å, where Cu had 2 O at 1.85 Å, and lies 0.7 Å off the site. At a charge of 0, it has 2 O at 2.02 Å and 1 Cu at 2.46 Å, where Cu had 2 O at 1.85 Å, and lies 0.6 Å off the site.", "At a charge of +2, HSE06 leaves a force of 0.9 eV/Å, net of any in the perfect cell, on an atom, so that state might gain up to some tenths of an eV by relaxing.", "No run was made at a negative charge, since the search stops where PBEsol shows no level of the defect's own for more electrons, so such a state isn't ruled out.", "HSE06 often makes so wide a gap too narrow, by a few tenths of an eV or, in the widest, by over 2 eV, so levels may lie further from one edge or both than is given, and one just inside the true gap may be missed."]}, "run_times": {"this_property": ["Our DFT code, r²SCAN single point (4 atoms, 256 k-points): 2 s on 4 vCPUs (AMD EPYC).", "Our DFT code, HSE06 single point with band energies (4 atoms, 432 k-points, bands at 2 k-points): 19 s on 16 vCPUs (AMD EPYC).", "Our DFT code, r²SCAN single point with band energies (4 atoms, 400 k-points, bands at 4 k-points): 3 s on 4 vCPUs (AMD EPYC).", "Our DFT code, r²SCAN DFPT Γ-point phonons, permittivity and Born charges with their ground state (4 atoms, 432 k-points, further k-points of its own for the field's response): 21 s on 4 vCPUs (AMD EPYC).", "pydefect, finite-size charge corrections, 8 runs: 2 to 4 s each on 4 vCPUs, summing to 24 s.", "Its runs, timed or not, include those on the perfect crystal, and the semilocal search for the defect's structures."]}}